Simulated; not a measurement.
{"film": "amorphous In–Ga–Zn oxide (In:Ga:Zn = 2:1:3)", "defect": "one added H", "method": "Plane-wave PAW DFT in VASP 6.6.1, with the potentials In_d, Ga_d_GW, Zn, O and H, at 450 eV, in a periodic amorphous cell of about 72 metal atoms, made self-consistent at the one k-point (¼, ¼, ¼). Each run begins with a rough one in PBEsol, which in a charged cell gives a BRMIX warning, as it starts from neutral atoms. Every run is a single point at a structure that r²SCAN relaxed in our DFT code, in a cell that a learned potential had quenched. A defect's structure is a minimum from a search about one site. It needn't be the lowest there, nor its charge the stable one. The cell has one defect for about 100 O, and a uniform background cancels any charge. Its O are matched to the perfect film's by the least movement, which also names any vacant site, and a distance from the defect is from the nearest of that site and its H. r²SCAN and LAK are meta-GGAs, and HSE06 is a screened hybrid. A quadrupole coupling, as NMR sees it, is C_Q = eQV_zz/h, where V_zz is the largest principal value in size of the electric field gradient at the nucleus, with the atoms at rest and no spin. η is that tensor's asymmetry, from 0 to 1, and near 1 the sign of C_Q means little. Q is 2.85783 for ²H, −25.58 for ¹⁷O, 772 for ¹¹⁵In, 107 for ⁷¹Ga and 122 for ⁶⁷Zn, in mb (Pyykkö, Mol. Phys. 116, 1328, 2018), the last good to 8%. The cores are frozen, so their polarisation is left out. The atoms described are any H, any hydroxyl's O, the nearest metal to any H on metal and, where electrons are trapped, the nearby metal or pair of metals whose spheres gain most s electrons in r²SCAN. Beside an H, those must also match the metals that hold the electrons in our DFT code. If that leaves no O or no metal, the most changed one is added, which is that within 4 Å whose 1s level the defect moves most, up or down. In, Ga and Zn count as bonded to O within 2.65, 2.35 and 2.5 Å, and to H within 2.45, 2.2 and 2.25, and H to O within 1.3.", "film's_making": "The film is modelled by 7 cubic, periodic and stoichiometric cells of 162 atoms, with no surface and no hydrogen of their own. A learned potential cooled each from a melt, at 10 K/ps from 1,900 to 700 K, at no pressure. 3 more of this film's cells were dropped for beginning to crystallise. r²SCAN relaxed the cells to zero pressure, though a cube keeps a shear stress of about 1 GPa, and aged them: it put a vacancy (neutral, and +2) or a proton at each O, or a hydride beside each metal atom, relaxed, undid that and relaxed again, and kept any form that was over 0.04 eV lower with no O–O or metal–metal bond. A wider search can still find lower ones. A sputtered or ALD film isn't made so, and its structure may differ.", "known_errors": "Against PySCF's r²SCAN with all electrons in 11 small molecules, the gradients at In, Ga and Zn were on average 10 to 12% too small with the usual potentials, and 2 to 4% with semicore ones, which free the next s and p shells. With either they were about 4% too small at O, and 3% too large at H. In four cells of amorphous InGaZnO₄, semicore potentials raised In's by 10%, Ga's by 9% and Zn's by 4%. No value here is corrected for that. In five defects' cells with the usual potentials, a cutoff of 600 eV or four k-points moved an element's in r²SCAN by under 1% on average. No larger cell was tried, and no second code has repeated a film.", "lab_check": "Against seven measured couplings of Zn, Ga and O in crystalline oxides and hydroxides, r²SCAN's median miss was 20%, which misses our bar of 15%, LAK's 20% and HSE06's 18%. r²SCAN's were 20 to 26% too small at three Ga, 43% at the one Zn, and up to 17% too large at three O. With semicore potentials, which we tried afterwards, its median miss was 18%. We found none at In or H, or in a film.", "series": "Quadrupole couplings: added H atoms in amorphous In–Ga–Zn oxide (In:Ga:Zn = 2:1:3)", "cell": {"name": "cell 5, site 106, from a later search", "atoms_with_no_defect": "In24 Ga12 Zn36 O90", "side_Å": 12.71, "film's_density_g/cm³": 6.06}, "charge": "+1", "hydrogen_is": "a hydroxyl", "atoms_within_4_Å_of_the_defect_or_described_below,_by_their_numbers_in_this_cell,_xyz_in_Å": "H 162: 0.00 0.00 0.00; O 147: 0.69 0.69 0.02; O 130: -1.77 -0.62 0.18; O 98: -0.16 -1.61 -1.68; Zn 44: 0.27 2.53 0.41; Ga 33: -2.21 0.44 1.58; In 18: 2.72 0.51 -0.49; In 0: -2.07 -0.47 -1.85; Ga 29: 1.16 -2.53 -0.69; O 155: 0.21 -2.87 0.90; O 79: -1.26 1.99 1.90; Ga 27: -1.57 -2.33 1.24; O 146: 2.77 -1.57 -0.63; O 158: -1.71 -0.96 2.66; Zn 69: 0.09 1.66 3.22; O 106: 2.40 2.66 -0.66; O 125: -2.36 1.48 -2.38; O 134: 1.30 2.88 2.17; O 107: 3.52 0.71 1.54; O 113: -0.12 3.79 -1.03; O 132: 2.76 0.19 -2.82", "about_this_form": ["The film doesn't go back once this defect is undone, so its changes include a lasting rearrangement."], "nuclei": [{"nucleus": "²H of atom 162", "is": "a hydroxyl's H", "neighbours_(and_how_many_O_each_metal_has)": "nearest O at 0.973 and 1.88 Å; its O has Zn at 1.93 Å (5 O), In at 2.10 Å (6 O)", "C_Q_MHz": {"r²SCAN": 0.261, "LAK": 0.261, "HSE06": 0.263}, "η": {"r²SCAN": 0.06, "LAK": 0.06, "HSE06": 0.06}}, {"nucleus": "¹⁷O of atom 147", "is": "a hydroxyl's O", "neighbours_(and_how_many_O_each_metal_has)": "Zn at 1.93 Å (5 O), In at 2.10 Å (6 O); H at 0.973 Å", "from_the_defect_Å": 0.97, "in_the_perfect_film": "Ga at 1.89 Å (4 O), Zn at 2.07 Å (5 O), Zn at 2.09 Å (4 O), In at 2.20 Å (6 O)", "moved_from_there_Å": 0.54, "in_the_perfect_film_in_r²SCAN": {"C_Q_MHz": 3.39, "η": 0.69}, "C_Q_MHz": {"r²SCAN": 6.32, "LAK": -6.09, "HSE06": 6.58}, "η": {"r²SCAN": 0.91, "LAK": 0.97, "HSE06": 0.88}}, {"nucleus": "⁶⁷Zn of atom 44", "is": "the most changed metal within 4 Å", "neighbours": "O at 1.93, 1.95, 2.08, 2.20 and 2.39 Å; nearest metal Zn at 2.95 Å", "from_the_defect_Å": 2.58, "in_the_perfect_film": "O at 1.94, 2.07, 2.13, 2.20 and 2.22 Å; nearest metal Zn at 2.64 Å", "moved_from_there_Å": 0.14, "in_the_perfect_film_in_r²SCAN": {"C_Q_MHz": -23.3, "η": 0.56}, "C_Q_MHz": {"r²SCAN": -21.0, "LAK": -21.2, "HSE06": -21.8}, "η": {"r²SCAN": 0.92, "LAK": 0.92, "HSE06": 0.91}}], "other_atoms_within_4_Å": {"columns": "the atom (and its neighbours), its distance from the defect in Å, C_Q in MHz in the perfect film in r²SCAN, the same here in r²SCAN, LAK and HSE06, and η here in r²SCAN", "rows": ["O 130 (InGa2) 1.88 3.79 4.27 3.96 4.45 0.10", "O 98 (In2Ga) 2.33 3.29 4.54 4.24 4.81 0.85", "Ga 33 (4 O) 2.76 13.0 -12.9 -12.9 -13.4 0.69", "In 18 (6 O) 2.81 -184 166 164 175 0.54", "In 0 (5 O) 2.81 -123 202 200 214 0.76", "Ga 29 (5 O, was 4 O) 2.87 17.3 21.2 21.4 22.1 0.41", "O 155 (InGa2) 3.01 5.04 4.47 4.04 4.76 0.68", "O 79 (GaZn3) 3.02 1.76 -1.81 -1.69 -1.90 0.52", "Ga 27 (5 O) 3.07 9.9 -4.0 -4.2 -4.4 0.40", "O 146 (In3Ga) 3.24 3.22 3.17 2.90 3.32 0.38", "O 158 (Ga2Zn) 3.30 3.07 4.02 3.71 4.23 0.87", "Zn 69 (4 O) 3.62 -31.7 -28.4 -28.7 -29.9 0.79", "O 106 (In2GaZn) 3.64 3.15 4.11 3.93 4.29 0.28", "O 125 (InZn2) 3.66 4.79 5.12 4.63 5.40 0.50", "O 134 (GaZn3) 3.84 4.15 -3.78 -3.67 -3.88 0.42", "O 107 (InGaZn2) 3.90 1.69 1.81 1.63 1.91 0.71", "O 113 (GaZn3) 3.93 2.73 2.53 2.33 2.56 0.19", "O 132 (In3Zn) 3.95 2.94 2.96 2.73 3.15 0.59"]}, "run_times": ["r²SCAN ground state, with core levels and field gradients, in VASP, 2 runs (162 to 163 atoms): 600 to 647 s each on 16 vCPUs (AMD EPYC).", "LAK ground state, with core levels and field gradients, in VASP (163 atoms): 927 s on 16 vCPUs (AMD EPYC).", "HSE06 ground state, with core levels and field gradients, in VASP (163 atoms): 3,792 s on 16 vCPUs (Intel Xeon)."]}